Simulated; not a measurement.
{"formula": "In2AlMoO6", "space_group": "R3", "property": "orbital make-up of the electronic states", "method": {"name": "r²SCAN+U (U = 2.7 eV on Mo), with Löwdin's projections of the states", "program": "our DFT code", "known_error": "In our tests on eleven compounds of Cr to Ni, VASP's U, which acts on other orbitals than our DFT code's, gave the d states 1 to 9 points more of the valence edge, in one made the lowest empty state another band's, and moved the d states' centre up by up to 0.4 eV and the anion's p down by up to 0.6 in the five where those were compared, while another choice of orbitals often changes a share by 10 to 60% of itself."}, "notes": ["Our DFT code projects the states on free atoms' orbitals, made orthogonal by Löwdin's method, and our own script averages over energy, so counts and shares are approximate.", "A shell's centre is the mean energy of the middle 80% of its filled states, over all its element's atoms, and its marks are the means around their 10% and 90% points. Its count includes its share of the bonds, so a formally empty shell has one too.", "What a shell has below the lowest energy that is counted, as in the 2s bands of N, O and F, is left out, so its count can be short.", "Energies are from the valence-band top, and states are counted down to −12 eV, or −17 for In 5s. A shell may have gaps between its marks, so its centre is a mean and needn't be a level. Weight in a distant band can pull a mark far out, and the centre too.", "The U lowers the filled states of the shell that it acts on and raises the empty ones, so these figures depend on its size.", "The shares of the highest filled and the lowest empty state are means over any states that are degenerate with them. Those within 0.3 eV can differ, since a flatter band nearby can outweigh that state.", "These states are calculated without spin–orbit coupling, which would split In 5p.", "The remaining notes are on the crystal's structure and ground state.", "In r²SCAN+U, our DFT code puts Mo₂O₃, of which our lists have no measured sample, 0.2 eV per Mo below a mixture of Mo and MoO₂, with the metal at its fitted energy. VASP, whose U acts on other orbitals, puts it 0.1 eV above. So the energy of a reaction in which trivalent Mo changes its valence is unsure by a few tenths of an eV per Mo, which can bear on the energy above the hull.", "The gap in r²SCAN+U may be too narrow, but a U on Mo or W can also open a gap in a crystal that is really a metal.", "r²SCAN+U can choose the wrong magnetic order, or give one to a crystal that really has none."], "caution": "Some of these results are doubtful; see the notes after them.", "structure": {"cell": {"a": 5.308, "c": 13.938}, "sites": [["In", "3a", 0, 0, 0], ["In", "3a", 0, 0, 0.4982], ["Al", "3a", 0, 0, 0.7118], ["Mo", "3a", 0, 0, 0.2131], ["O", "9b", 0.0024, 0.3778, 0.4466], ["O", "9b", 0.061, 0.6882, 0.2873]], "relaxed_in": "r²SCAN+U (U = 2.7 eV on Mo)", "starting_structure": "a calculated one from the Alexandria database"}, "values": {"filled_shells": {"In 5s": {"electrons_per_atom": 0.6, "centre_eV": -6.05, "lower_mark_eV": -7.2, "upper_mark_eV": -2.9}, "In 5p": {"electrons_per_atom": 0.7, "centre_eV": -4.43, "lower_mark_eV": -6.2, "upper_mark_eV": -2.5}, "Al 3p": {"electrons_per_atom": 0.6, "centre_eV": -4.91, "lower_mark_eV": -6.3, "upper_mark_eV": -2.9}, "Mo 4d": {"electrons_per_atom": 4.1, "centre_eV": -2.54, "lower_mark_eV": -6.2, "upper_mark_eV": -0.2}, "O 2p": {"electrons_per_atom": 5.0, "centre_eV": -3.62, "lower_mark_eV": -6.2, "upper_mark_eV": -1.9}}, "shares_within_0.3_eV_of_the_valence_band_top_percent": {"Mo 4d": 56, "O 2p": 39, "In 5p": 1, "In 5s": 1, "the rest": 2}, "shares_within_0.3_eV_of_the_conduction_band_bottom_percent": {"In 5s": 37, "O 2p": 16, "In 5p": 3, "Al 3p": 1, "Mo 4d": 1, "the rest": 42}, "shares_of_the_highest_filled_state_percent": {"Mo 4d": 53, "O 2p": 43, "In 5p": 1, "In 5s": 1, "the rest": 2}, "shares_of_the_lowest_empty_state_percent": {"In 5s": 38, "O 2p": 13, "Mo 4d": 1, "the rest": 47}}, "ground_state": {"method": "r²SCAN+U", "program": "our DFT code", "energy_above_hull_meV_per_atom": 61, "magnetic_order": "antiferromagnetic"}, "notes_on_the_results": {"notes": ["The rest of the states lies in shells that aren't named, such as most elements' outer s, or in no orbital, as between the atoms. At the conduction-band bottom it is so large that the named shells are a poor description. Most metals' empty p shells aren't projected on, so their neighbours' counts and shares take in part of that weight."]}, "run_times": {"this_property": ["Our DFT code, r²SCAN+U single point with density of states (20 atoms, 108 k-points, 1,008-point k-mesh for the density of states, spin-polarised): 3.6 min on 16 vCPUs (AMD EPYC)."]}}